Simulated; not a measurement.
{"series": "OH replaced by Cl, on a rearranged form of hydroxylated α-Al₂O₃(1-102), with terminal OH and bridging OH", "what_changes": "the coverage", "about": "These values are gathered from the members' own records, and the series may have further members that aren't given here. A pair of members is compared in the methods that have both. The methods disagree on it if two put it in opposite orders, each by more than any stated margin, and it's otherwise too close to tell if one is within that margin. Signs are counted likewise. A percentage is null where the mean size is within the margin. Agreement between methods doesn't show that they're right.", "quantities": [{"quantity": "the mean energy of OH(surface) + HCl(g) → Cl(surface) + H₂O(g), in eV", "methods_and_checks": ["r²SCAN+rVV10, on the lowest structures that a search on learned potentials and DFT's relaxations found. A mean or a change counts from the starting surface. RPBE, rev-vdW-DF2 and HSE06 are single points on the r²SCAN+rVV10 structures and lattice, and of those only rev-vdW-DF2 has dispersion. The cell keeps the untreated lattice, so a modified layer can be strained. Energies have no zero-point, thermal or spin–orbit terms, and none is a barrier. These values haven't been checked against measurements. The starting surface is a rearranged form, which a search with nothing added found below the surface as it was first made."], "members": [{"member": "0.8 per nm², or 1/5 for each (1×1) cell of the unreconstructed face", "note": "The added atoms lie on the surface, and break none of its back bonds.", "r²SCAN+rVV10": -0.33, "RPBE": -0.29, "rev-vdW-DF2": -0.29, "HSE06": -0.34}, {"member": "1.6 per nm², or 2/5 for each (1×1) cell of the unreconstructed face", "note": "The added atoms lie on the surface, and break none of its back bonds. The starting surface had 1 H₂O more.", "r²SCAN+rVV10": -0.3, "RPBE": -0.34, "rev-vdW-DF2": -0.26, "HSE06": -0.33}, {"member": "3.3 per nm², or 4/5 for each (1×1) cell of the unreconstructed face", "note": "The added atoms lie on the surface, and break none of its back bonds. The starting surface had 1 H₂O more.", "r²SCAN+rVV10": -0.21, "RPBE": -0.22, "rev-vdW-DF2": -0.17, "HSE06": -0.22}, {"member": "4.9 per nm², or 6/5 for each (1×1) cell of the unreconstructed face", "note": "The added atoms lie on the surface, and break none of its back bonds. The starting surface had 2 H₂O more.", "r²SCAN+rVV10": 0.05, "RPBE": 0.01, "rev-vdW-DF2": 0.05, "HSE06": 0.04}], "agreement": {"margin": 0.03, "all methods": {"on_each_member's_sign": {"agree": 3, "disagree": 0, "too_close_to_tell": 1}, "on_each_pair's_order": {"agree": 5, "disagree": 0, "too_close_to_tell": 1}}, "RPBE against r²SCAN+rVV10": {"on_each_member's_sign": {"agree": 3, "disagree": 0, "too_close_to_tell": 1}, "on_each_pair's_order": {"agree": 5, "disagree": 0, "too_close_to_tell": 1}, "mean_difference": -0.0125, "mean_absolute_difference_as_percent_of_the_mean_size": 14.6, "mean_absolute_difference_in_changes_between_members_as_percent_of_their_mean_size": 22.0}, "rev-vdW-DF2 against r²SCAN+rVV10": {"on_each_member's_sign": {"agree": 4, "disagree": 0}, "on_each_pair's_order": {"agree": 5, "disagree": 0, "too_close_to_tell": 1}, "mean_difference": 0.03, "mean_absolute_difference_as_percent_of_the_mean_size": 13.5, "mean_absolute_difference_in_changes_between_members_as_percent_of_their_mean_size": 9.8}, "HSE06 against r²SCAN+rVV10": {"on_each_member's_sign": {"agree": 4, "disagree": 0}, "on_each_pair's_order": {"agree": 5, "disagree": 0, "too_close_to_tell": 1}, "mean_difference": -0.015, "mean_absolute_difference_as_percent_of_the_mean_size": 6.7, "mean_absolute_difference_in_changes_between_members_as_percent_of_their_mean_size": 4.9}}}, {"quantity": "the rise of the vacuum level over the slab's inside, in eV", "methods_and_checks": ["r²SCAN+rVV10, on the lowest structures that a search on learned potentials and DFT's relaxations found. A mean or a change counts from the starting surface. RPBE, rev-vdW-DF2 and HSE06 are single points on the r²SCAN+rVV10 structures and lattice, and of those only rev-vdW-DF2 has dispersion. The cell keeps the untreated lattice, so a modified layer can be strained. Energies have no zero-point, thermal or spin–orbit terms, and none is a barrier. These values haven't been checked against measurements. The starting surface is a rearranged form, which a search with nothing added found below the surface as it was first made."], "members": [{"member": "0.8 per nm², or 1/5 for each (1×1) cell of the unreconstructed face", "r²SCAN+rVV10": 0.4, "RPBE": 0.39, "rev-vdW-DF2": 0.38, "HSE06": 0.41}, {"member": "1.6 per nm², or 2/5 for each (1×1) cell of the unreconstructed face", "r²SCAN+rVV10": 0.69, "RPBE": 0.68, "rev-vdW-DF2": 0.65, "HSE06": 0.71}, {"member": "3.3 per nm², or 4/5 for each (1×1) cell of the unreconstructed face", "r²SCAN+rVV10": 1.42, "RPBE": 1.4, "rev-vdW-DF2": 1.36, "HSE06": 1.46}, {"member": "4.9 per nm², or 6/5 for each (1×1) cell of the unreconstructed face", "r²SCAN+rVV10": 2.25, "RPBE": 2.2, "rev-vdW-DF2": 2.14, "HSE06": 2.29}], "agreement": {"margin": 0.03, "all methods": {"on_each_member's_sign": {"agree": 4, "disagree": 0}, "on_each_pair's_order": {"agree": 6, "disagree": 0}}, "RPBE against r²SCAN+rVV10": {"on_each_member's_sign": {"agree": 4, "disagree": 0}, "on_each_pair's_order": {"agree": 6, "disagree": 0}, "mean_difference": -0.0225, "mean_absolute_difference_as_percent_of_the_mean_size": 1.9, "mean_absolute_difference_in_changes_between_members_as_percent_of_their_mean_size": 2.1}, "rev-vdW-DF2 against r²SCAN+rVV10": {"on_each_member's_sign": {"agree": 4, "disagree": 0}, "on_each_pair's_order": {"agree": 6, "disagree": 0}, "mean_difference": -0.0575, "mean_absolute_difference_as_percent_of_the_mean_size": 4.8, "mean_absolute_difference_in_changes_between_members_as_percent_of_their_mean_size": 4.6}, "HSE06 against r²SCAN+rVV10": {"on_each_member's_sign": {"agree": 4, "disagree": 0}, "on_each_pair's_order": {"agree": 6, "disagree": 0}, "mean_difference": 0.0275, "mean_absolute_difference_as_percent_of_the_mean_size": 2.3, "mean_absolute_difference_in_changes_between_members_as_percent_of_their_mean_size": 1.8}}}, {"quantity": "the energy to take off AlCl₃(g), in eV", "methods_and_checks": ["r²SCAN+rVV10. Each value is one local removal from the lowest structure that a search found, with ligands from within 5 Å. What stays behind was only relaxed, so a value is an upper bound, and can jump by several eV between members with the atom that was within reach and how well its hole heals. All the methods share those structures, so their agreement doesn't make such a jump a trend in etching. None has been checked against a measurement. RPBE, rev-vdW-DF2 and HSE06 are single points on the r²SCAN+rVV10 structures and lattice, and of those only rev-vdW-DF2 has dispersion. The cell keeps the untreated lattice, so a modified layer can be strained. Energies have no zero-point, thermal or spin–orbit terms, and none is a barrier."], "members": [{"member": "3.3 per nm², or 4/5 for each (1×1) cell of the unreconstructed face", "note": "Bonds cut: 5 Al–O and 3 Al–Cl. It had none of its 3 ligands, and took 3 from other atoms.", "r²SCAN+rVV10": 5.62, "RPBE": 3.55, "rev-vdW-DF2": 5.22, "HSE06": 4.59}, {"member": "4.9 per nm², or 6/5 for each (1×1) cell of the unreconstructed face", "note": "Bonds cut: 4 Al–O and 3 Al–Cl. It had 1 of its 3 ligands, and took 2 from other atoms.", "r²SCAN+rVV10": 3.85, "RPBE": 1.66, "rev-vdW-DF2": 3.47, "HSE06": 2.73}], "agreement": {"margin": 0.03, "all methods": {"on_each_member's_sign": {"agree": 2, "disagree": 0}, "on_each_pair's_order": {"agree": 1, "disagree": 0}}, "RPBE against r²SCAN+rVV10": {"on_each_member's_sign": {"agree": 2, "disagree": 0}, "on_each_pair's_order": {"agree": 1, "disagree": 0}, "mean_difference": -2.13, "mean_absolute_difference_as_percent_of_the_mean_size": 45.0, "mean_absolute_difference_in_changes_between_members_as_percent_of_their_mean_size": 6.8}, "rev-vdW-DF2 against r²SCAN+rVV10": {"on_each_member's_sign": {"agree": 2, "disagree": 0}, "on_each_pair's_order": {"agree": 1, "disagree": 0}, "mean_difference": -0.39, "mean_absolute_difference_as_percent_of_the_mean_size": 8.2, "mean_absolute_difference_in_changes_between_members_as_percent_of_their_mean_size": 1.1}, "HSE06 against r²SCAN+rVV10": {"on_each_member's_sign": {"agree": 2, "disagree": 0}, "on_each_pair's_order": {"agree": 1, "disagree": 0}, "mean_difference": -1.08, "mean_absolute_difference_as_percent_of_the_mean_size": 22.7, "mean_absolute_difference_in_changes_between_members_as_percent_of_their_mean_size": 5.1}}}]}